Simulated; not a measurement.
{"formula": "H2TeO4", "space_group": "P2_1/c", "property": "Bader charges", "method": {"name": "r²SCAN+rVV10, with Bader's analysis of the density", "program": "our DFT code", "known_error": "In our tests on over 100 crystals, our DFT code's and VASP's mean charges of an element differed by 0.01 e in the median, and by about 0.3 e at most, in perchlorates, where our DFT code's match a calculation with all the electrons."}, "notes": ["A Bader charge is not an oxidation state: in a salt it's usually smaller, and in an alloy it also counts how the atoms share the space.", "Our own script averages the atoms' charges, and gives any maximum of the density on a bond between two like atoms of a non-metal or metalloid to those atoms.", "The values leave out spin–orbit coupling.", "The remaining notes are on the crystal's structure and ground state.", "The gap in r²SCAN+rVV10 is typically 20 to 30% too narrow, by our tests."], "values": {"mean_charges_e": {"H": 0.65, "Te": 3.52, "O": -1.2}, "mean_basin_volumes_Å3": {"H": 1.7, "Te": 8.3, "O": 13.6}}, "structure": {"cell": {"a": 5.842, "b": 4.847, "c": 5.222, "beta": 116.84}, "sites": [["H", "4e", 0.3984, 0.2407, 0.3054], ["Te", "2a", 0, 0, 0], ["O", "4e", 0.1131, 0.6846, 0.8624], ["O", "4e", 0.3419, 0.1346, 0.1273]], "relaxed_in": "r²SCAN+rVV10", "starting_structure": "a calculated one from the Open Quantum Materials Database"}, "ground_state": {"method": "r²SCAN+rVV10", "program": "our DFT code", "energy_above_hull_meV_per_atom": 0, "magnetic_order": "none"}, "run_times": {"this_property": ["Our DFT code, r²SCAN+rVV10 single point with Bader charges (14 atoms, 308 k-points): 12 s on 16 vCPUs (Intel Xeon)."]}}